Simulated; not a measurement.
{"series": "On fluorinated rutile SnO₂(110), with 9.3 F per nm², one Sn atom takes one CF₃COO after another", "what_changes": "their number", "about": "These values are gathered from the members' own records, and the series may have further members that aren't given here. A pair of members is compared in the methods that have both. The methods disagree on it if two put it in opposite orders, each by more than any stated margin, and it's otherwise too close to tell if one is within that margin. Signs are counted likewise. A percentage is null where the mean size is within the margin. Agreement between methods doesn't show that they're right.", "quantities": [{"quantity": "the energy to take up the last ligand from its acid, in eV", "methods_and_checks": ["A model of a step in thermal atomic layer etching. Materials and reagents are varied systematically, so this pair needn't be a known or workable etch. Each value is the energy of its equation's right side less the left, so a large positive one is a very unfavourable step. What isn't in square brackets is a gas. Each gas is the one written molecule, though some would condense or form dimers, as those of Al and Ga do strongly. Plane-wave PAW DFT, with no zero-point terms. Learned potentials proposed the structures, r²SCAN+rVV10 converged them, and any other method is a single point on those. RPBE has no dispersion term, so can put a state that dispersion binds, as it does a large adsorbed molecule, far too high. This sort missed our check against the temperatures at which chlorosilanes and TiCl₄ begin to etch fluoride powders, which tests only an order. Over 17 cases, the energy of an atom's whole removal from one flat face in r²SCAN+rVV10 put 28 of 38 like pairs (74%) in the measured order, where the mark was 75% and chance gives 50%. Those cases rest on seven slabs, and no other ligand or sort of surface was tested. With two or more ligands on the atom, one search alone can miss a far lower form. "], "members": [{"member": "1", "note": "[surface] + CF₃COOH → [Sn with 1 CF₃COO] + HF. Its own record lists a doubt.", "r²SCAN+rVV10": 0.09, "HSE06-D3(BJ)": 0.08, "rev-vdW-DF2": 0.11, "RPBE": 0.54}, {"member": "2", "note": "[Sn with 1 CF₃COO] + CF₃COOH → [Sn with 2 CF₃COO] + HF. With 2 CF₃COO, 2 of the surface's own O have changed site. That state's energy includes this, on which the methods can differ much. By a learned potential, the surface with 2 CF₃COO on its Sn atom and 2 F fewer is metastable by about 2.2 eV. Its own record lists a doubt.", "r²SCAN+rVV10": 0.56, "HSE06-D3(BJ)": 0.58, "rev-vdW-DF2": 0.54, "RPBE": 0.74}, {"member": "3", "note": "[Sn with 2 CF₃COO] + CF₃COOH → [Sn with 3 CF₃COO] + HF. With 2 CF₃COO, 2 of the surface's own O have changed site. That state's energy includes this, on which the methods can differ much. By a learned potential, the surface with 2 CF₃COO on its Sn atom and 2 F fewer is metastable by about 2.2 eV. Its own record lists a doubt.", "r²SCAN+rVV10": 0.22, "HSE06-D3(BJ)": 0.46, "rev-vdW-DF2": 0.11, "RPBE": 0.94}, {"member": "4", "note": "[Sn with 3 CF₃COO] + CF₃COOH → [Sn with 4 CF₃COO] + HF. With 4 CF₃COO, 2 of the surface's own O have changed site. That state's energy includes this, on which the methods can differ much. With 4 CF₃COO, the Sn atom has moved 5.9 Å from its site, and is already partly removed. By a learned potential, the surface with 4 CF₃COO on its Sn atom and 4 F fewer is metastable by about 1.7 eV. Its own record lists a doubt.", "r²SCAN+rVV10": 0.66, "HSE06-D3(BJ)": 0.56, "rev-vdW-DF2": 0.75, "RPBE": 0.69}], "agreement": {"margin": 0.03, "all methods but RPBE": {"on_each_member's_sign": {"agree": 4, "disagree": 0}, "on_each_pair's_order": {"agree": 4, "disagree": 0, "too_close_to_tell": 2}}, "all methods": {"on_each_member's_sign": {"agree": 4, "disagree": 0}, "on_each_pair's_order": {"agree": 2, "disagree": 3, "too_close_to_tell": 1}}, "HSE06-D3(BJ) against r²SCAN+rVV10": {"on_each_member's_sign": {"agree": 4, "disagree": 0}, "on_each_pair's_order": {"agree": 5, "disagree": 0, "too_close_to_tell": 1}, "mean_difference": 0.0375, "mean_absolute_difference_as_percent_of_the_mean_size": 24.2, "mean_absolute_difference_in_changes_between_members_as_percent_of_their_mean_size": 51.2}, "rev-vdW-DF2 against r²SCAN+rVV10": {"on_each_member's_sign": {"agree": 4, "disagree": 0}, "on_each_pair's_order": {"agree": 5, "disagree": 0, "too_close_to_tell": 1}, "mean_difference": -0.005, "mean_absolute_difference_as_percent_of_the_mean_size": 15.7, "mean_absolute_difference_in_changes_between_members_as_percent_of_their_mean_size": 31.2}, "RPBE against r²SCAN+rVV10": {"on_each_member's_sign": {"agree": 4, "disagree": 0}, "on_each_pair's_order": {"agree": 3, "disagree": 3}, "mean_difference": 0.345, "mean_absolute_difference_as_percent_of_the_mean_size": 90.2, "mean_absolute_difference_in_changes_between_members_as_percent_of_their_mean_size": 114.1}}}, {"quantity": "the energy for the atom to leave with its ligands, in eV", "methods_and_checks": ["A model of a step in thermal atomic layer etching. Materials and reagents are varied systematically, so this pair needn't be a known or workable etch. Each value is the energy of its equation's right side less the left, so a large positive one is a very unfavourable step. What isn't in square brackets is a gas. Each gas is the one written molecule, though some would condense or form dimers, as those of Al and Ga do strongly. Plane-wave PAW DFT, with no zero-point terms. Learned potentials proposed the structures, r²SCAN+rVV10 converged them, and any other method is a single point on those. RPBE has no dispersion term, so can put a state that dispersion binds, as it does a large adsorbed molecule, far too high. This sort missed our check against the temperatures at which chlorosilanes and TiCl₄ begin to etch fluoride powders, which tests only an order. Over 17 cases, the energy of an atom's whole removal from one flat face in r²SCAN+rVV10 put 28 of 38 like pairs (74%) in the measured order, where the mark was 75% and chance gives 50%. Those cases rest on seven slabs, and no other ligand or sort of surface was tested. With two or more ligands on the atom, one search alone can miss a far lower form. "], "members": [{"member": "1", "note": "[Sn with 1 CF₃COO] → [vacancy] + SnF₃(CF₃COO). Its own record lists a doubt.", "r²SCAN+rVV10": 5.78, "HSE06-D3(BJ)": 5.64, "rev-vdW-DF2": 4.55, "RPBE": 2.24}, {"member": "2", "note": "[Sn with 2 CF₃COO] → [vacancy] + SnF₂(CF₃COO)₂. With 2 CF₃COO, 2 of the surface's own O have changed site. That state's energy includes this, on which the methods can differ much. By a learned potential, the surface with 2 CF₃COO on its Sn atom and 2 F fewer is metastable by about 2.2 eV. Its own record lists a doubt.", "r²SCAN+rVV10": 4.96, "HSE06-D3(BJ)": 4.86, "rev-vdW-DF2": 3.81, "RPBE": 1.5, "ωB97M-V": 5.09}, {"member": "3", "note": "[Sn with 3 CF₃COO] → [vacancy] + SnF(CF₃COO)₃. By a learned potential, the surface with 3 CF₃COO on its Sn atom and 3 F fewer is metastable by about 0.7 eV. Its own record lists a doubt.", "r²SCAN+rVV10": 4.71, "HSE06-D3(BJ)": 4.43, "rev-vdW-DF2": 3.7, "RPBE": 0.77}, {"member": "4", "note": "[Sn with 4 CF₃COO] → [vacancy] + Sn(CF₃COO)₄. With 4 CF₃COO, 2 of the surface's own O have changed site. That state's energy includes this, on which the methods can differ much. With 4 CF₃COO, the Sn atom has moved 5.9 Å from its site, and is already partly removed. By a learned potential, the surface with 4 CF₃COO on its Sn atom and 4 F fewer is metastable by about 1.7 eV. Its own record lists a doubt.", "r²SCAN+rVV10": 4.09, "HSE06-D3(BJ)": 3.97, "rev-vdW-DF2": 3.0, "RPBE": 0.36, "ωB97M-V": 4.34}], "agreement": {"margin": 0.03, "all methods but RPBE": {"on_each_member's_sign": {"agree": 4, "disagree": 0}, "on_each_pair's_order": {"agree": 6, "disagree": 0}}, "all methods": {"on_each_member's_sign": {"agree": 4, "disagree": 0}, "on_each_pair's_order": {"agree": 6, "disagree": 0}}, "HSE06-D3(BJ) against r²SCAN+rVV10": {"on_each_member's_sign": {"agree": 4, "disagree": 0}, "on_each_pair's_order": {"agree": 6, "disagree": 0}, "mean_difference": -0.16, "mean_absolute_difference_as_percent_of_the_mean_size": 3.3, "mean_absolute_difference_in_changes_between_members_as_percent_of_their_mean_size": 10.5}, "rev-vdW-DF2 against r²SCAN+rVV10": {"on_each_member's_sign": {"agree": 4, "disagree": 0}, "on_each_pair's_order": {"agree": 6, "disagree": 0}, "mean_difference": -1.12, "mean_absolute_difference_as_percent_of_the_mean_size": 22.9, "mean_absolute_difference_in_changes_between_members_as_percent_of_their_mean_size": 13.5}, "ωB97M-V against r²SCAN+rVV10": {"on_each_member's_sign": {"agree": 2, "disagree": 0}, "on_each_pair's_order": {"agree": 1, "disagree": 0}, "mean_difference": 0.19, "mean_absolute_difference_as_percent_of_the_mean_size": 4.2, "mean_absolute_difference_in_changes_between_members_as_percent_of_their_mean_size": 13.8}, "RPBE against r²SCAN+rVV10": {"on_each_member's_sign": {"agree": 4, "disagree": 0}, "on_each_pair's_order": {"agree": 6, "disagree": 0}, "mean_difference": -3.67, "mean_absolute_difference_as_percent_of_the_mean_size": 75.1, "mean_absolute_difference_in_changes_between_members_as_percent_of_their_mean_size": 30.6}}}, {"quantity": "the energy of the whole removal from this site, in eV", "methods_and_checks": ["A model of a step in thermal atomic layer etching. Materials and reagents are varied systematically, so this pair needn't be a known or workable etch. Each value is the energy of its equation's right side less the left, so a large positive one is a very unfavourable step. What isn't in square brackets is a gas. Each gas is the one written molecule, though some would condense or form dimers, as those of Al and Ga do strongly. Plane-wave PAW DFT, with no zero-point terms. Learned potentials proposed the structures, r²SCAN+rVV10 converged them, and any other method is a single point on those. RPBE has no dispersion term, so can put a state that dispersion binds, as it does a large adsorbed molecule, far too high. This sort missed our check against the temperatures at which chlorosilanes and TiCl₄ begin to etch fluoride powders, which tests only an order. Over 17 cases, the energy of an atom's whole removal from one flat face in r²SCAN+rVV10 put 28 of 38 like pairs (74%) in the measured order, where the mark was 75% and chance gives 50%. Those cases rest on seven slabs, and no other ligand or sort of surface was tested. With two or more ligands on the atom, one search alone can miss a far lower form. "], "members": [{"member": "1", "note": "[surface] + CF₃COOH → [vacancy] + SnF₃(CF₃COO) + HF. Its own record lists a doubt.", "r²SCAN+rVV10": 5.87, "HSE06-D3(BJ)": 5.72, "rev-vdW-DF2": 4.66, "RPBE": 2.78, "ωB97M-V": 5.97}, {"member": "2", "note": "[surface] + 2 CF₃COOH → [vacancy] + SnF₂(CF₃COO)₂ + 2 HF. Its own record lists a doubt.", "r²SCAN+rVV10": 5.61, "HSE06-D3(BJ)": 5.52, "rev-vdW-DF2": 4.46, "RPBE": 2.78, "ωB97M-V": 5.74}, {"member": "3", "note": "[surface] + 3 CF₃COOH → [vacancy] + SnF(CF₃COO)₃ + 3 HF. Its own record lists a doubt.", "r²SCAN+rVV10": 5.58, "HSE06-D3(BJ)": 5.55, "rev-vdW-DF2": 4.46, "RPBE": 2.99, "ωB97M-V": 5.74}, {"member": "4", "note": "[surface] + 4 CF₃COOH → [vacancy] + Sn(CF₃COO)₄ + 4 HF. Its own record lists a doubt.", "r²SCAN+rVV10": 5.61, "HSE06-D3(BJ)": 5.64, "rev-vdW-DF2": 4.52, "RPBE": 3.27, "ωB97M-V": 5.8}], "agreement": {"margin": 0.03, "all methods but RPBE": {"on_each_member's_sign": {"agree": 4, "disagree": 0}, "on_each_pair's_order": {"agree": 3, "disagree": 0, "too_close_to_tell": 3}}, "all methods": {"on_each_member's_sign": {"agree": 4, "disagree": 0}, "on_each_pair's_order": {"agree": 0, "disagree": 2, "too_close_to_tell": 4}}, "HSE06-D3(BJ) against r²SCAN+rVV10": {"on_each_member's_sign": {"agree": 4, "disagree": 0}, "on_each_pair's_order": {"agree": 3, "disagree": 0, "too_close_to_tell": 3}, "mean_difference": -0.06, "mean_absolute_difference_as_percent_of_the_mean_size": 1.3, "mean_absolute_difference_in_changes_between_members_as_percent_of_their_mean_size": 69.0}, "rev-vdW-DF2 against r²SCAN+rVV10": {"on_each_member's_sign": {"agree": 4, "disagree": 0}, "on_each_pair's_order": {"agree": 3, "disagree": 0, "too_close_to_tell": 3}, "mean_difference": -1.14, "mean_absolute_difference_as_percent_of_the_mean_size": 20.2, "mean_absolute_difference_in_changes_between_members_as_percent_of_their_mean_size": 44.8}, "ωB97M-V against r²SCAN+rVV10": {"on_each_member's_sign": {"agree": 4, "disagree": 0}, "on_each_pair's_order": {"agree": 3, "disagree": 0, "too_close_to_tell": 3}, "mean_difference": 0.145, "mean_absolute_difference_as_percent_of_the_mean_size": 2.6, "mean_absolute_difference_in_changes_between_members_as_percent_of_their_mean_size": 34.5}, "RPBE against r²SCAN+rVV10": {"on_each_member's_sign": {"agree": 4, "disagree": 0}, "on_each_pair's_order": {"agree": 0, "disagree": 2, "too_close_to_tell": 4}, "mean_difference": -2.71, "mean_absolute_difference_as_percent_of_the_mean_size": 47.9, "mean_absolute_difference_in_changes_between_members_as_percent_of_their_mean_size": 286.2}}}]}